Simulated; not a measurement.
{"formula": "Ba6Zn7F26", "space_group": "C2/m", "property": "elastic stiffness", "method": {"name": "r²SCAN, from the stresses under small strains with the atoms relaxed, at 0 K", "program": "dft", "known_error": "In our tests of r²SCAN on semiconductors and insulators without moments, the bulk modulus was typically 6% from the measured one (167 crystals), and the shear modulus 4%, mostly too high (57)."}, "notes": ["The remaining notes are on the crystal's structure and ground state.", "The gap of a halide in r²SCAN is typically 25 to 35% too narrow, by our tests."], "caution": "Some of these results are doubtful; see the notes after them.", "structure": {"cell": {"a": 19.324, "b": 5.913, "c": 12.292, "beta": 128.49}, "sites": [["Ba", "4i", 0.1415, 0, 0.4029], ["Ba", "4i", 0.1582, 0, 0.8991], ["Ba", "4i", 0.3542, 0, 0.8469], ["Zn", "2a", 0, 0, 0], ["Zn", "4h", 0, 0.2436, 0.5], ["Zn", "4i", 0.278, 0, 0.2896], ["Zn", "4i", 0.4842, 0, 0.2199], ["F", "4i", 0.0921, 0, 0.5773], ["F", "4i", 0.1276, 0, 0.1588], ["F", "4i", 0.3553, 0, 0.08], ["F", "4i", 0.388, 0, 0.6704], ["F", "4i", 0.4109, 0, 0.4222], ["F", "8j", 0.0131, 0.2332, 0.6767], ["F", "8j", 0.0203, 0.2496, 0.9087], ["F", "8j", 0.2429, 0.2625, 0.6184], ["F", "8j", 0.2453, 0.2695, 0.8491]], "relaxed_in": "r²SCAN", "starting_structure": "a measured one from the Crystallography Open Database"}, "values": {"bulk_modulus_GPa": null, "shear_modulus_GPa": null, "young_modulus_GPa": null, "poisson_ratio": null, "elastically_stable": null, "elastic_constants_GPa": null, "density_g_per_cm3": 5.36}, "ground_state": {"method": "r²SCAN", "program": "dft", "energy_above_hull_meV_per_atom": 0, "magnetic_order": "none"}, "notes_on_the_results": {"notes": ["A strain of about 1% moves atoms by up to 0.29 Å, too far for the stresses to be taken as linear in it, so there are no reliable elastic constants. The crystal is very soft along that motion, or unstable. Atoms of the site F7, counting that element's sites in the structure's order, move furthest, one of them roughly along [120], under the strain ε₂ = +1%, ε₄ = −1.5% (x along a and y in the plane of a and b).", "A linear fit to the stresses all the same gives, in GPa, C₁₁ = 97.5, C₁₂ = 53.6, C₁₃ = 53.6, C₂₂ = 106, C₂₃ = 54.3, C₃₃ = 97.1, C₄₄ = 19.4, C₅₅ = 24.3, C₆₆ = 26.9, C₁₅ = −13.1, C₂₅ = 3.1, C₃₅ = −5.4, C₄₆ = −9.6 (atoms relaxed under strains of about 1%, x along a and y in the plane of a and b). Hill's mean of those gives a bulk modulus of 68.5 GPa and a shear modulus of 21.8 GPa. These numbers may be far off, and don't count as results."]}, "run_times": {"this_property": ["r²SCAN relaxation in a fixed cell for the elastic constants, 8 runs (39 atoms, 40 k-points): from 34 s (5 steps) to 73 s (6 steps) on 16 vCPUs (AMD EPYC), summing to 6.8 min."]}}